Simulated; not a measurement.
{"formula": "ScAlF6", "space_group": "Fm-3m", "property": "elastic stiffness", "method": {"name": "r²SCAN, from the stresses under strains of about 1% with the atoms relaxed, at 0 K", "program": "our DFT code", "known_error": "In our tests of r²SCAN on semiconductors and insulators without moments, the bulk modulus was typically 6% from the measured one (167 crystals), and the shear modulus 4%, mostly too high (57)."}, "notes": ["The constants are the independent ones, in Voigt's notation.", "The first three moduli are a polycrystal's, as Hill's means of Reuss's and Voigt's bounds, and they give the sound speeds and the Debye temperature. The hydrostatic bulk modulus is a single crystal's, in the limit of zero pressure. The minimum conductivity is Cahill's estimate of what vibrations alone would carry in the same solid fully disordered, at high temperature, and isn't the crystal's.", "An elastically stable crystal can still have unstable vibrations.", "The remaining notes are on the crystal's structure and ground state.", "The gap of a halide in r²SCAN is typically 25 to 35% too narrow, by our tests."], "caution": "Some of these results are doubtful; see the notes after them.", "structure": {"cell": {"a": 7.626}, "sites": [["Sc", "4a", 0, 0, 0], ["Al", "4b", 0.5, 0.5, 0.5], ["F", "24e", 0.2636, 0, 0]], "relaxed_in": "r²SCAN", "starting_structure": "a calculated one, made by putting other elements into a structure from the Materials Project or the Crystallography Open Database and relaxing it with the learned potential PET-OMat"}, "values": {"bulk_modulus_GPa": 115, "shear_modulus_GPa": 57.2, "young_modulus_GPa": 147, "poisson_ratio": 0.29, "elastically_stable": true, "elastic_constants_GPa": {"C11": 288, "C12": 28.7, "C44": 30.7}, "density_g_per_cm3": 2.78, "hydrostatic_bulk_modulus_GPa": 115, "bulk_modulus_bounds_GPa": [115, 115], "shear_modulus_bounds_GPa": [44.2, 70.3], "universal_anisotropy_index": 2.9, "bulk_over_shear_modulus": 2.01, "young_moduli_along_x_y_z_GPa": [283, 283, 283], "linear_compressibilities_along_x_y_z_per_TPa": [2.9, 2.9, 2.9], "longitudinal_sound_speed_km_per_s": 8.29, "transverse_sound_speed_km_per_s": 4.53, "mean_sound_speed_km_per_s": 5.06, "debye_temperature_K": 627, "minimum_lattice_thermal_conductivity_W_per_m_K": 1.7}, "ground_state": {"method": "r²SCAN", "program": "our DFT code", "energy_above_hull_meV_per_atom": 0, "magnetic_order": "none"}, "repeats": [{"of": "small strains", "report": ["VASP relaxed and strained the crystal again, in r²SCAN.", "Elastic constants in GPa (atoms relaxed under strains of about 1%): C₁₁ = 289, C₁₂ = 26.2, C₄₄ = 32.0.", "A polycrystal, by Hill's mean: bulk modulus 114 GPa, shear modulus 58.8 GPa, Young's modulus 150 GPa, Poisson's ratio 0.28. The crystal is so anisotropic that the mean is only a rough guide, since Reuss's and Voigt's bounds put the shear modulus between 45.9 and 71.7 GPa."], "run_times": {"this_calculation": ["The learned potential PET-OMat, finite-difference Hessian to precondition DFT's relaxation, 3 runs (8 atoms): 8 to 9 s each on 4 vCPUs (AMD EPYC), summing to 26 s."]}}], "notes_on_the_results": {"notes": ["The crystal is so anisotropic that its polycrystal's shear modulus, and what follows from that, is only a rough guide."]}, "run_times": {"this_property": ["Our DFT code, r²SCAN relaxation in a fixed cell for the elastic constants, 2 runs (8 atoms, 6×6×6 k-mesh, 3 steps): 17 to 18 s each on 4 vCPUs (AMD EPYC)."]}}